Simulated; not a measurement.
{"formula": "V2CSe", "space_group": "P6_3/mmc", "property": "electric field gradients and quadrupole couplings", "method": {"name": "r²SCAN", "program": "dft", "known_error": "In our tests on 74 crystals, none a known magnet or with a U, 83 quadrupole couplings lay typically 10% from the measured ones, but small ones can be far off, and in four salts with nearly degenerate d orbitals Fe's Mössbauer splittings were mostly 1.6 to 3 times too large."}, "notes": ["The gradients are for atoms at rest. Vzz is the tensor's principal value of largest size. A coupling is the size of eQVzz/h, for the isotope's tabulated quadrupole moment Q (Stone, IAEA, INDC(NDS)-0833, 2021).", "The gradients are those of the magnetic state, whose order, uneven filling of the orbitals or slight distortion can give a site a gradient or an asymmetry that the structure's symmetry forbids. Where it makes a site's atoms differ, the largest is given. An NQR line leaves out the hyperfine field of that order, which would split it."], "caution": "Some of these results are doubtful; see the notes after them.", "values": {"sites": {"V": {"Vzz_1e21_V_per_m2": 2.25, "asymmetry": 0.0, "Vzz_axis": "along c", "isotope": "51V", "quadrupole_coupling_size_MHz": 2.83, "highest_NQR_line_MHz": 0.606}, "C": {"Vzz_1e21_V_per_m2": 0.38, "asymmetry": 0.0}, "Se": {"Vzz_1e21_V_per_m2": 5.32, "asymmetry": 0.0}}}, "structure": {"cell": {"a": 3.191, "c": 11.131}, "sites": [["V", "4f", "1/3", "2/3", 0.586], ["C", "2a", 0, 0, 0], ["Se", "2c", "1/3", "2/3", 0.25]], "relaxed_in": "r²SCAN", "starting_structure": "a calculated one from the Alexandria database"}, "ground_state": {"method": "r²SCAN", "program": "dft", "energy_above_hull_meV_per_atom": 186, "magnetic_order": "antiferromagnetic", "kind_of_order_is_decided_in_this_method": false}, "notes_on_the_results": {"notes": ["By Löwdin's projections, V's d orbitals hold 3.88 electrons, and dxy + dx²−y² − (dxz + dyz)/2 − dz² is +0.10, with z along the axis of Vzz. These counts move charge from anions to cations, so they compare only between sites with like neighbours, and to about 0.03 electron. A positive imbalance makes Vzz more positive, but uneven p orbitals, which aren't counted, often outweigh it.", "At C and Se, a coarser mesh of k-points may change the gradient by up to a quarter, or by 0.04 × 10²¹ V/m² where it is small.", "The remaining notes are on the crystal's structure and ground state.", "The magnetic order is undecided, since the lowest states are too close to rank with confidence. DFT often gives a metal weak moments that the real one lacks, so this one's may not be real."]}, "run_times": {"this_property": ["r²SCAN single point with electric field gradients, 2 runs (8 atoms, spin-polarised): 43 s (2,400 k-points) and 77 s (5,408 k-points) on 16 vCPUs (AMD EPYC).", "r²SCAN single point (8 atoms, 1,280 k-points, spin-polarised): 1.7 min on 4 vCPUs (AMD EPYC).", "Together these used 39 vCPU-minutes."]}}